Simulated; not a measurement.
{"formula": "TiRhGe", "space_group": "P-62m", "property": "Bader charges", "method": {"name": "r²SCAN, with Bader's analysis of the density", "program": "our DFT code", "known_error": "In our tests on over 100 crystals, our DFT code's and VASP's mean charges of an element differed by 0.01 e in the median, and by about 0.3 e at most, in perchlorates, where our DFT code's match a calculation with all the electrons."}, "notes": ["Sites are numbered by element in the order of the structure's list, and are given only where an element's atoms differ by 0.05 e or more.", "A Bader charge is not an oxidation state: in a salt it's usually smaller, and in an alloy it also counts how the atoms share the space.", "Our own script averages the atoms' charges, and gives any maximum of the density on a bond between two like atoms of a non-metal or metalloid to those atoms.", "Electrons between the atoms, as in an electride, count as an atom's unless the density has a maximum there."], "caution": "The crystal's structure or ground state is in some doubt; see the notes after the results.", "values": {"mean_charges_e": {"Ti": 1.45, "Rh": -0.91, "Ge": -0.54}, "charges_of_unlike_sites_e": {"Ge1": -0.12, "Ge2": -0.75}, "mean_basin_volumes_Å3": {"Ti": 10.5, "Rh": 18.3, "Ge": 16.4}}, "structure": {"cell": {"a": 6.415, "c": 3.805}, "sites": [["Ti", "3f", 0.4274, 0, 0], ["Rh", "3g", 0.7489, 0, 0.5], ["Ge", "1a", 0, 0, 0], ["Ge", "2d", "1/3", "2/3", 0.5]], "relaxed_in": "r²SCAN", "starting_structure": "a calculated one from the Alexandria database"}, "ground_state": {"method": "r²SCAN", "program": "our DFT code", "energy_above_hull_meV_per_atom": 22, "magnetic_order": "none"}, "notes_on_the_results": {"notes": ["The remaining notes are on the crystal's structure and ground state.", "The crystal lies 22 meV per atom above another structure of this formula, one from the Materials Project in space group Ima2."]}, "run_times": {"this_property": ["Our DFT code, r²SCAN single point with Bader charges (9 atoms, 832 k-points): 46 s on 4 vCPUs (Intel Xeon)."]}}